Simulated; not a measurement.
{"formula": "LaCrO4", "space_group": "P2_1/c", "property": "surface energy and band edges", "of": {"face": "(1 0 2)", "termination": "O (out of CrO2), with half a plane of O at 0.13 Å, half a plane of O at 0.75 Å, CrO (out of CrO2) at 0.89 Å and La at 1.00 Å beneath it as cut"}, "method": {"name": "r²SCAN+U (U = 1 eV on Cr) on a slab", "program": "dft"}, "notes": ["The cut isn't flat, but goes round some atoms.", "The cut breaks 17.1 La–O (2.51 to 2.84 Å) bonds per nm², for the two new faces together.", "In the slab, the orbitals that have a U started from the crystal's own filling. The free atoms were slightly shaken. The outer ions' other fillings weren't searched, and one may lie lower.", "The slab is bare and stoichiometric. A learned potential (PET-OMat) chose its cut and starting positions, from which r²SCAN+U relaxed it.", "The remaining notes are on the crystal's structure and ground state.", "r²SCAN+U can choose the wrong magnetic order, or give one to a crystal that really has none."], "caution": "Some of these results are doubtful; see the notes after them.", "values": {"surface_energy_J_per_m2": null, "ionisation_energy_eV": null, "electron_affinity_eV": null}, "structure": {"cell": {"a": 6.687, "b": 7.224, "c": 8.348, "beta": 125.25}, "sites": [["La", "4e", 0.1793, 0.1566, 0.2819], ["Cr", "4e", 0.3101, 0.6659, 0.1962], ["O", "4e", 0.1005, 0.661, 0.6081], ["O", "4e", 0.181, 0.0004, 0.7543], ["O", "4e", 0.342, 0.6146, 0.0143], ["O", "4e", 0.3949, 0.2104, 0.1212]], "relaxed_in": "r²SCAN+U (U = 1 eV on Cr)", "starting_structure": "a calculated one from the Materials Project", "slab": {"atoms": 120, "thickness_A": 11.7, "surface_cell": {"a": 7.22, "b": 19.43, "gamma": 90.0}}}, "ground_state": {"method": "r²SCAN+U", "program": "dft", "energy_above_hull_meV_per_atom": 0, "magnetic_order": "ferromagnetic", "kind_of_order_is_decided_in_this_method": false}, "notes_on_the_results": {"notes": ["The slab, or the cell that it's set against, may not have kept the crystal's state of spins and orbitals. So its figures are unreliable, and none is given as a value.", "The remaining notes are on the crystal's structure and ground state.", "The magnetic order is undecided, since the lowest states are too close to rank with confidence.", "In our tests on oxides of tetravalent or pentavalent Cr, so narrow a gap in r²SCAN with a U was typically a quarter of HSE06's. So it may be several times too narrow, though the only one that we could set against measurement was too wide."], "on_the_method": {"known_error": "None applies, since it gives no value."}}, "run_times": {"this_property": ["The learned potential PET-OMat, first guess at the structure, which DFT may not use (24 atoms): 11 s on 4 vCPUs (Intel Xeon).", "The learned potential PET-OMat, screening and relaxations of candidate slabs, 5 runs: from 11 s (at most 96 atoms) to 13 min (at most 96 atoms, 14 faces) on 16 vCPUs (AMD EPYC), summing to 28 min.", "r²SCAN+U relaxation in a fixed cell, 5 runs (spin-polarised): from 2.1 min (24 atoms, 120 k-points, 6 steps) to 7.3 min (72 atoms, 12 k-points, cell with vacuum, 7 steps) on 16 vCPUs (AMD EPYC), summing to 20 min.", "r²SCAN+U relaxation in a fixed cell, 2 runs (120 atoms, spin-polarised, cell with vacuum): 11 min (12 k-points, 6 steps) and 14 min (8 k-points, 10 steps) on 32 vCPUs (AMD EPYC).", "r²SCAN+U single point, 8 runs (spin-polarised): from 16 s (24 atoms, 100 k-points) to 7.5 min (120 atoms, 8 k-points, cell with vacuum) on 16 vCPUs (AMD EPYC), summing to 22 min.", "r²SCAN+U single point with band energies, 2 runs (spin-polarised): 16 s (24 atoms, 60 k-points, bands at 1 k-point) and 12 min (120 atoms, 15 k-points, bands at 17 k-points, cell with vacuum) on 16 vCPUs (AMD EPYC).", "r²SCAN+U single point with band energies (24 atoms, 3×3×3 k-mesh, bands at 1 k-point, spin-polarised): 18 s on 4 vCPUs (AMD EPYC).", "HSE06 single point with band energies (24 atoms, 3×3×3 k-mesh, bands at 2 k-points, spin-polarised): 68 s on 16 vCPUs (AMD EPYC).", "HSE06 single point, with its SCF unconverged (72 atoms, 6 k-points, spin-polarised, cell with vacuum): 9.6 min on 32 vCPUs (AMD EPYC).", "HSE06 single point (72 atoms, 6 k-points, spin-polarised, cell with vacuum): 3.4 h on 32 vCPUs (AMD EPYC).", "Together these used 150 vCPU-hours.", "These runs were for 3 cuts of its faces together."]}}